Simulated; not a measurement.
{"formula": "C24H24B2O6", "space_group": "P-1", "property": "band gap under pressure", "method": {"name": "r²SCAN+rVV10, from cells of slightly less and more volume with the shape and atoms relaxed, at 0 K", "program": "dft", "known_error": "In our tests of r²SCAN on nine mostly stiff crystals without moments, the gap's dE/d ln V was on average 1.0 eV from the measured one and its dE/dP 7 meV per GPa, though a soft crystal's error per GPa can be many times that."}, "notes": ["Its molecules, chains or layers are only weakly bound to one another, so the modulus, and any slope per GPa, is rough.", "The remaining notes are on the crystal's structure and ground state.", "In a crystal of molecules, the gap in r²SCAN+rVV10 was typically 35 to 45% narrower than by G₀W₀ in our tests."], "caution": "Some of these results are doubtful; see the notes after them.", "values": {"gap_slope_with_pressure_meV_per_GPa": -55.4, "gap_slope_with_log_volume_eV": 0.66, "least_direct_gap_slope_with_log_volume_eV": 0.65, "hydrostatic_bulk_modulus_GPa": 11.9}, "structure": {"cell": {"a": 5.811, "b": 6.019, "c": 15.267, "alpha": 81.56, "beta": 88.64, "gamma": 69.23}, "sites": [["C", "2i", 0.0053, 0.4147, 0.2927], ["C", "2i", 0.0185, 0.0797, 0.1797], ["C", "2i", 0.1194, 0.3005, 0.9639], ["C", "2i", 0.1192, 0.0881, 0.5835], ["C", "2i", 0.1335, 0.5804, 0.0503], ["C", "2i", 0.2007, 0.7358, 0.8062], ["C", "2i", 0.2043, 0.2508, 0.6302], ["C", "2i", 0.2099, 0.5683, 0.7514], ["C", "2i", 0.229, 0.2377, 0.2765], ["C", "2i", 0.2345, 0.075, 0.2207], ["C", "2i", 0.2649, 0.3751, 0.0146], ["C", "2i", 0.375, 0.3469, 0.573], ["H", "2i", -0.0108, 0.0263, 0.6231], ["H", "2i", 0.0321, 0.1835, 0.5195], ["H", "2i", 0.277, 0.9316, 0.5714], ["H", "2i", 0.2886, 0.4264, 0.5075], ["H", "2i", 0.293, 0.1544, 0.6941], ["H", "2i", 0.3709, 0.7216, 0.8382], ["H", "2i", 0.385, 0.4308, 0.7426], ["H", "2i", 0.3953, 0.2334, 0.3086], ["H", "2i", 0.4095, 0.9423, 0.2071], ["H", "2i", 0.4234, 0.4809, 0.6014], ["H", "2i", 0.4607, 0.2792, 0.0251], ["H", "2i", 0.454, 0.801, 0.4349], ["B", "2i", 0.0179, 0.8935, 0.1217], ["O", "2i", 0.0179, 0.5574, 0.3516], ["O", "2i", 0.1943, 0.104, 0.9201], ["O", "2i", 0.2218, 0.6993, 0.1039]], "relaxed_in": "r²SCAN+rVV10", "starting_structure": "a measured one from the Crystallography Open Database"}, "ground_state": {"method": "r²SCAN+rVV10", "program": "dft", "energy_above_hull_meV_per_atom": 208, "band_gap_eV": 3.17, "magnetic_order": "none"}, "notes_on_the_results": {"notes": ["With 2% less and more volume (steps of 0.02 in ln V), and the shape and atoms relaxed, the pressure changes by +0.26 and −0.22 GPa, which is a bulk modulus of 11.9 GPa. Each 1% of volume changes a by 0.30%, b by 0.23% and c by 0.41%, and the angles too.", "The r²SCAN+rVV10 gap changes by −14 meV when squeezed and by +13 meV when stretched, so dE/d ln V is 0.66 eV and dE/dP is −55.4 meV per GPa.", "The gap stays direct, so the least direct gap has nearly the same slope.", "A slope of under 1 eV in the volume is within the method's error, so even its sign is unsure.", "The remaining notes are on the crystal's structure and ground state.", "Its volume ends 5% smaller than in the measured structure from which it began. The calculation leaves out thermal and zero-point expansion."]}, "run_times": {"this_property": ["r²SCAN+rVV10 relaxation in a fixed cell, 11 runs (56 atoms, 84 k-points): from 16 s (3 steps) to 2.8 min (9 steps) on 16 vCPUs, summing to 13 min.", "r²SCAN+rVV10 single point with band energies, 3 runs (56 atoms, 24 k-points, bands at 61 k-points): 11 to 36 s each on 16 vCPUs, summing to 75 s.", "Together these used 3.8 vCPU-hours."]}}